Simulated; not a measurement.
{"formula": "YMgCu2Ge2", "space_group": "P-3m1", "property": "relaxed structure and formation energy", "method": {"name": "r²SCAN", "program": "dft", "known_error": "On alloys and other crystals with few anions or none in our tests, it missed measured formation enthalpies by 0.05 eV per atom and volumes by 1.5% on average. Its competing phases and elements may have used any of our builds. Put on one zero, their energies agreed within 0.13 meV per atom in nine of ten, but about one magnetic run in fifty ended in another state."}, "notes": ["A learned potential took the relaxation's first steps, and DFT finished it. No distortion of lower symmetry was looked for, except any that an order of spins or orbitals brings, so the crystal may be unstable against one.", "The hull is built from a list of measured and predicted phases of these elements, in the same method. Most of those were relaxed by a learned potential and then loosely by DFT, which in a few left the potential's cell as it was.", "In our tests the cohesive energies of 22 transition metals missed by 0.4 eV per atom on average, and a compound carries its elements' errors in proportion.", "The states at the Fermi level are averaged over about 0.1 eV.", "The formation energy is relative to hcp Y (ferromagnetic in r²SCAN, unlike the real metal; the moments lower that metal by about 40 meV per Y atom), hcp Mg, fcc Cu and diamond Ge.", "Our list of phases has no other structure of this formula, so none was compared."], "structure": {"cell": {"a": 4.169, "c": 6.83}, "sites": [["Y", "1a", 0, 0, 0], ["Mg", "1b", 0, 0, 0.5], ["Cu", "2d", "1/3", "2/3", 0.3104], ["Ge", "2d", "1/3", "2/3", 0.7394]], "relaxed_in": "r²SCAN", "before_relaxation": {"source": "a calculated one from the Alexandria database", "space_group": "P-3m1", "cell": {"a": 4.217, "c": 6.817}, "sites": [["Y", "1a", 0, 0, 0], ["Mg", "1b", 0, 0, 0.5], ["Cu", "2d", "1/3", "2/3", 0.3051], ["Ge", "2d", "1/3", "2/3", 0.7425]]}}, "values": {"formation_energy_eV_per_atom": -0.504, "energy_above_hull_meV_per_atom": 21, "cohesive_energy_eV_per_atom": 4.07, "band_gap_eV": 0.0, "states_at_fermi_level_per_eV_per_atom": 0.33, "unenhanced_sommerfeld_coefficient_mJ_per_K2_per_mol_of_atoms": 0.77, "density_g_per_cm3": 6.23, "volume_Å3_per_atom": 17.14, "magnetic_order": "none", "dimensions_of_bonding": 3, "is_polar": false, "nearest_neighbours_Å": {"Cu–Ge": 2.43, "Mg–Cu": 2.73, "Y–Ge": 2.99}, "neighbours": {"Y": "6 Ge at 2.99 Å, 6 Cu at 3.21 Å and 2 Mg at 3.42 Å", "Mg": "6 Cu at 2.73 Å, 6 Ge at 2.91 Å and 2 Y at 3.42 Å", "Cu": "4 Ge (3 at 2.43 and 1 at 2.93 Å), 3 Mg at 2.73 Å and 3 Y at 3.21 Å", "Ge": "4 Cu (3 at 2.43 and 1 at 2.93 Å), 3 Mg at 2.91 Å and 3 Y at 2.99 Å"}, "shortest_distances_of_other_pairs_Å": {"Cu–Cu": 3.54}, "lowest_mixture_of_other_formulas": [{"formula": "Y3Cu4Ge4", "space_group": "Immm", "share_of_atoms": 0.458, "formation_energy_eV_per_atom": -0.689, "structure_is_from": "the Materials Project"}, {"formula": "YCu2Ge2", "space_group": "I4/mmm", "share_of_atoms": 0.208, "formation_energy_eV_per_atom": -0.552, "structure_is_from": "the Materials Project"}, {"formula": "Mg2Ge", "space_group": "Fm-3m", "share_of_atoms": 0.167, "formation_energy_eV_per_atom": -0.351, "structure_is_from": "the Materials Project"}, {"formula": "Mg2Cu3Ge", "space_group": "P6_3/mmc", "share_of_atoms": 0.167, "formation_energy_eV_per_atom": -0.211, "structure_is_from": "the Materials Project"}], "energy_above_that_mixture_meV_per_atom": 21}, "notes_on_the_results": {"notes": ["No lower state came from starting with parallel spins."]}, "run_times": {"relaxation_and_ground_state": ["The learned potential PET-MAD, first guess at the structure, which DFT may not use (6 atoms): 14 s on 4 vCPUs (AMD EPYC).", "r²SCAN single point, 5 runs (6 atoms): from 7 s (375 k-points, light settings) to 15 s (1,125 k-points) on 4 vCPUs (AMD EPYC), summing to 49 s.", "r²SCAN relaxation (6 atoms, 450 k-points, 5 steps): 18 s on 4 vCPUs (AMD EPYC).", "r²SCAN relaxation (6 atoms, 1,125 k-points, 5 steps): 11 s on 16 vCPUs (AMD EPYC).", "r²SCAN single point with band energies (6 atoms, 450 k-points, bands at 258 k-points): 15 s on 4 vCPUs (AMD EPYC).", "Together these used 9.3 vCPU-minutes."]}}